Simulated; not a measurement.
{"formula": "RuRh2Ga4", "space_group": "I4/mmm", "property": "orbital make-up of the electronic states", "method": {"name": "r²SCAN, with Löwdin's projections of the states", "program": "our DFT code", "known_error": "In our tests on 61 crystals, our DFT code and VASP agreed within 0.05 eV on a centre and 1 point on a share nine times in ten, but another choice of orbitals often changes a share by 10 to 60% of itself, and typically moves a centre by 0.1 eV, or by 0.3 for an early metal's d and 0.7 for a metal's p."}, "notes": ["Our DFT code projects the states on free atoms' orbitals, made orthogonal by Löwdin's method, and our own script averages over energy, so counts and shares are approximate.", "A shell's centre is the mean energy of the middle 80% of its filled states, over all its element's atoms, and its marks are the means around their 10% and 90% points. Its count includes its share of the bonds, so a formally empty shell has one too.", "Energies are from the Fermi level, and states are counted down to −12 eV, or −17 for Ga 4s and Ga 4p. A shell may have gaps between its marks, so its centre is a mean and needn't be a level. Weight in a distant band can pull a mark far out, and the centre too.", "Densities of states are of both spins, and are converged to about 5%, except beside narrow peaks and in dips. Those at the Fermi level are averaged over about 0.1 eV, so beside a steep edge they take in its tail.", "The rest of the states lies in shells that aren't named, such as most elements' outer s, or in no orbital, as between the atoms. Most metals' empty p shells aren't projected on, so their neighbours' counts and shares take in part of that weight."], "structure": {"cell": {"a": 5.904, "c": 5.979}, "sites": [["Ru", "2a", 0, 0, 0], ["Rh", "4c", 0, 0.5, 0], ["Ga", "8f", 0.25, 0.25, 0.25]], "relaxed_in": "r²SCAN", "starting_structure": "a calculated one from the Alexandria database"}, "values": {"filled_shells": {"Ru 4d": {"electrons_per_atom": 7.5, "centre_eV": -2.71, "lower_mark_eV": -5.7, "upper_mark_eV": -1.3}, "Rh 4d": {"electrons_per_atom": 8.4, "centre_eV": -3.14, "lower_mark_eV": -5.7, "upper_mark_eV": -1.5}, "Ga 4s": {"electrons_per_atom": 1.0, "centre_eV": -7.76, "lower_mark_eV": -10.0, "upper_mark_eV": -4.8}, "Ga 4p": {"electrons_per_atom": 2.0, "centre_eV": -4.42, "lower_mark_eV": -8.5, "upper_mark_eV": -1.3}}, "states_at_the_fermi_level_per_eV_per_atom": 0.51, "mean_states_per_eV_per_atom_in_ranges_from_the_fermi_level": {"−1.5 to 0 eV": 0.35, "−0.3 to 0 eV": 0.35, "0 to 0.3 eV": 0.34, "0 to 1.5 eV": 0.42}, "shares_at_the_fermi_level_percent": {"Rh 4d": 47, "Ga 4p": 29, "Ru 4d": 13, "Ga 4s": 5, "the rest": 5}, "states_at_the_fermi_level_per_eV_per_atom_of_its_element": {"Ru 4d": 0.48, "Rh 4d": 0.84, "Ga 4s": 0.048, "Ga 4p": 0.26}}, "ground_state": {"method": "r²SCAN", "program": "our DFT code", "energy_above_hull_meV_per_atom": 54, "magnetic_order": "none"}, "notes_on_the_results": {"notes": ["Within 1.5 eV of the Fermi level the density of states, per eV and atom and averaged over about 0.1 eV, is highest (1.10) at the lower end of that range. Within 1.5 eV of the Fermi level it is lowest (0.20) at −0.40 eV."]}, "run_times": {"this_property": ["Our DFT code, r²SCAN single point with density of states (7 atoms, 9×9×9 k-mesh, 16×16×16 k-mesh for the density of states): 14 s on 16 vCPUs (AMD EPYC)."]}}